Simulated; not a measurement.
{"formula": "SnSe2", "space_group": "P-3m1", "property": "electronic permittivity and Born charges", "method": {"name": "HSE06 perturbation theory, with the ions held, on the structure from r²SCAN+rVV10", "program": "dft", "known_error": "In our tests of HSE06 on 19 crystals without moments, the electronic permittivity was typically 2% from the measured one, and at worst 35% too low."}, "notes": ["The indices and the reflectance, at normal incidence, hold well below the gap and above the vibrations, and the polarisability is by Clausius and Mossotti's relation. A single permittivity is a mean over directions, and the single index and the reflectance follow from the mean electronic permittivity. The principal indices are listed lowest first, and the birefringence is their spread.", "Tensors have x along a and y in the plane of a and b, and a Born tensor is that of the atom at its site's listed position, with a row for each direction of the field.", "The structure's stability wasn't tested in HSE06.", "The values leave out spin–orbit coupling."], "caution": "Some of these results are doubtful; see the notes after them.", "structure": {"cell": {"a": 3.825, "c": 6.233}, "sites": [["Sn", "1a", 0, 0, 0], ["Se", "2d", "1/3", "2/3", 0.2529]], "relaxed_in": "r²SCAN+rVV10", "starting_structure": "a measured one from the Crystallography Open Database"}, "values": {"electronic_permittivity": 8.7, "refractive_index": 2.95, "principal_refractive_indices": [2.622, 3.099, 3.099], "birefringence": 0.477, "reflectance_below_the_gap": 0.244, "electronic_polarisability_Å3_per_formula_unit": 13.6, "electronic_permittivity_tensor": [[9.61, 0, 0], [0, 9.61, 0], [0, 0, 6.87]], "born_charges_e": [{"site": "Sn", "mean": 4.11, "tensor": [[5.2, 0, 0], [0, 5.2, 0], [0, 0, 1.92]]}, {"site": "Se", "mean": -2.05, "tensor": [[-2.6, 0, 0], [0, -2.6, 0], [0, 0, -0.96]]}]}, "measured": ["Measured: electronic permittivity 9.4 (along c).", "Measured: refractive index 2.88 (at 589 nm, least principal value).", "Measured: refractive index 3.26 (at 589 nm, middle principal value).", "Measured: refractive index 2.88 (along c).", "Measured: size of the birefringence 0.38 (CdI2 type, single crystal, at 1000 nm)."], "ground_state": {"method": "r²SCAN+rVV10", "program": "dft", "energy_above_hull_meV_per_atom": 0, "magnetic_order": "none"}, "notes_on_the_results": {"notes": ["Where the gap without exact exchange is narrow or closed, as it is here, HSE06's electronic permittivity can be far off.", "The remaining notes are on the crystal's structure and ground state.", "At its size, the gap in r²SCAN+rVV10 is typically 20 to 40% too narrow, by our tests, and can be under half the real one."]}, "run_times": {"this_property": ["HSE06 single point (3 atoms, 144 k-points): 10 s on 16 vCPUs (AMD EPYC).", "HSE06 DFPT permittivity and Born charges with their ground state (3 atoms, 144 k-points, 600-point k-mesh for the field's response in a reduced basis, 32-point k-mesh for the exact exchange in that response): 7.7 min on 16 vCPUs (Intel Xeon).", "Together these used 2.1 vCPU-hours."]}}